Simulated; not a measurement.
{"formula": "Y3Bi2Sb", "space_group": "P-3m1", "property": "Bader charges", "method": {"name": "r²SCAN+rVV10, with Bader's analysis of the density", "program": "our DFT code", "known_error": "In our tests on over 100 crystals, our DFT code's and VASP's mean charges of an element differed by 0.01 e in the median, and by about 0.3 e at most, in perchlorates, where our DFT code's match a calculation with all the electrons."}, "notes": ["A Bader charge is not an oxidation state: in a salt it's usually smaller, and in an alloy it also counts how the atoms share the space.", "Our own script averages the atoms' charges, and gives any maximum of the density on a bond between two like atoms of a non-metal or metalloid to those atoms.", "Electrons between the atoms, as in an electride, count as an atom's unless the density has a maximum there.", "The values leave out spin–orbit coupling."], "values": {"mean_charges_e": {"Y": 1.72, "Bi": -1.69, "Sb": -1.78}, "mean_basin_volumes_Å3": {"Y": 17.2, "Bi": 44.4, "Sb": 43.1}}, "structure": {"cell": {"a": 4.419, "c": 10.85}, "sites": [["Y", "1a", 0, 0, 0], ["Y", "2d", "1/3", "2/3", 0.3378], ["Bi", "2d", "1/3", "2/3", 0.8316], ["Sb", "1b", 0, 0, 0.5]], "relaxed_in": "r²SCAN+rVV10", "starting_structure": "a calculated one from the Open Quantum Materials Database"}, "ground_state": {"method": "r²SCAN+rVV10", "program": "our DFT code", "energy_above_hull_meV_per_atom": 1, "magnetic_order": "none"}, "notes_on_the_results": {"notes": ["The remaining notes are on the crystal's structure and ground state.", "Spin–orbit coupling takes the ground state's density of states at the Fermi level from 0.12 to 0.14 per eV per atom."]}, "run_times": {"this_property": ["Our DFT code, r²SCAN+rVV10 single point with Bader charges (6 atoms, 605 k-points): 17 s on 4 vCPUs (AMD EPYC)."]}}